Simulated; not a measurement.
{"formula": "LaNiP2", "space_group": "I-4m2", "property": "relaxed structure and formation energy", "method": {"name": "r²SCAN", "program": "dft", "known_error": "On compounds other than oxides and halides in our tests, it missed measured formation enthalpies by 0.06 eV per atom and volumes by 1.6% on average. Its competing phases and elements may have used any of our builds. Put on one zero, their energies agreed within 0.13 meV per atom in nine of ten, but about one magnetic run in fifty ended in another state."}, "notes": ["A learned potential took the relaxation's first steps, and DFT finished it. No distortion of lower symmetry was looked for, except any that an order of spins or orbitals brings, so the crystal may be unstable against one.", "The hull is built from a list of measured and predicted phases of these elements, in the same method. Most of those were relaxed by a learned potential and then loosely by DFT, which in a few left the potential's cell as it was.", "In our tests the cohesive energies of 22 transition metals missed by 0.4 eV per atom on average, and a compound carries its elements' errors in proportion.", "The states at the Fermi level are averaged over about 0.1 eV.", "The formation energy is relative to double hcp La, ferromagnetic fcc Ni and black P (measured enthalpies usually start from red P or else from white P, which lies higher)."], "structure": {"cell": {"a": 4.038, "c": 9.051}, "sites": [["La", "2a", 0, 0, 0], ["Ni", "2c", 0, 0.5, 0.25], ["P", "4e", 0, 0, 0.3728]], "relaxed_in": "r²SCAN", "before_relaxation": {"source": "a calculated one from the Alexandria database", "space_group": "I-4m2", "cell": {"a": 4.041, "c": 9.081}, "sites": [["La", "2a", 0, 0, 0], ["Ni", "2c", 0, 0.5, 0.25], ["P", "4e", 0, 0, 0.3731]]}}, "values": {"formation_energy_eV_per_atom": -1.114, "energy_above_hull_meV_per_atom": 61, "cohesive_energy_eV_per_atom": 4.95, "band_gap_eV": 0.0, "states_at_fermi_level_per_eV_per_atom": 0.42, "unenhanced_sommerfeld_coefficient_mJ_per_K2_per_mol_of_atoms": 0.98, "density_g_per_cm3": 5.84, "volume_Å3_per_atom": 18.45, "magnetic_order": "none", "dimensions_of_bonding": 3, "is_polar": false, "nearest_neighbours_Å": {"Ni–P": 2.3, "P–P": 2.3, "La–Ni": 3.03}, "neighbours": {"La": "4 Ni at 3.03 Å, 10 P (8 at 3.08 and 2 at 3.37 Å) and 4 La at 4.04 Å", "Ni": "4 P at 2.30 Å and 4 La at 3.03 Å [NiP₄ tetrahedron, angles 103 to 122°]", "P": "1 P at 2.30 Å, 2 Ni at 2.30 Å and 5 La (4 at 3.08 and 1 at 3.37 Å)"}, "lowest_mixture_of_other_formulas": [{"formula": "La6Ni6P17", "space_group": "I-43m", "share_of_atoms": 0.506, "formation_energy_eV_per_atom": -1.038, "structure_is_from": "the Materials Project"}, {"formula": "LaNi5P3", "space_group": "Cmcm", "share_of_atoms": 0.262, "formation_energy_eV_per_atom": -0.864, "structure_is_from": "the Materials Project"}, {"formula": "LaP", "space_group": "Fm-3m", "share_of_atoms": 0.233, "formation_energy_eV_per_atom": -1.823, "structure_is_from": "the Materials Project"}], "energy_above_that_mixture_meV_per_atom": 61}, "notes_on_the_results": {"notes": ["Through its 10 P, La shares faces with 4 La and 4 Ni, edges with 12 La, and corners with 8 Ni. Through its 4 P, Ni shares faces with 4 La, and corners with 8 La and 4 Ni (Ni–P–Ni 122°).", "Learned potentials relaxed some other structures of this formula and put them higher, and DFT didn't calculate them. The nearest is in space group P4/nmm, and is estimated to lie about 65 meV per atom higher.", "The relaxed crystal is itself among the listed phases, one from Alexandria.", "No lower state came from starting with parallel or opposed spins."]}, "run_times": {"relaxation_and_ground_state": ["The learned potential PET-OMat, first guess at the structure, which DFT may not use (4 atoms): 8 s on 4 vCPUs (AMD EPYC).", "r²SCAN single point, 8 runs: from 6 s (4 atoms, 432 k-points, light settings) to 14 s (8 atoms, 216 k-points, spin-polarised, light settings) on 4 vCPUs (AMD EPYC), summing to 68 s.", "r²SCAN single point (8 atoms, 256 k-points, spin-polarised, light settings): 8 s on 16 vCPUs (AMD EPYC).", "r²SCAN relaxation (4 atoms, 512 k-points, 5 steps): 12 s on 4 vCPUs (AMD EPYC).", "r²SCAN relaxation (4 atoms, 3,200 k-points, 5 steps): 13 s on 16 vCPUs (AMD EPYC).", "r²SCAN single point with band energies (4 atoms, 600 k-points, bands at 278 k-points): 16 s on 4 vCPUs (AMD EPYC).", "Together these used 13 vCPU-minutes."]}}